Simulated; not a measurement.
{"formula": "LiAgI2", "space_group": "P3m1", "property": "refractive index and optical absorption", "method": {"name": "r²SCAN+rVV10 by independent particles, moved to HSE06's gap, without excitons, local fields, phonons or spin–orbit coupling", "program": "dft", "known_error": "In our tests on 54 crystals with direct gaps over 1.2 eV, it missed the refractive index measured below the gap by 3% on average, while Abbe numbers were about a quarter too high, and absorption near the edge was often only half the measured."}, "notes": ["If p, d or f levels of I form a band edge, spin–orbit coupling mixes them, which can shrink the spread between polarisations.", "The onsets share the error of HSE06's gap. In our tests on 80 compounds of Cu or Ag, HSE06 missed the measured gap by 0.35 eV on average, and was usually too narrow.", "The remaining notes are on the crystal's structure and ground state.", "r²SCAN+rVV10 puts Cu's and Ag's filled d levels too high, so such a compound's gap is typically 1 to 2 eV too narrow, and can close.", "With spin–orbit coupling a gap in r²SCAN+rVV10 is usually too narrow, so it needn't be nearer the real one than the gap without."], "caution": "Some of these results are doubtful; see the notes after them.", "structure": {"cell": {"a": 4.559, "c": 7.412}, "sites": [["Li", "1a", 0, 0, 0], ["Ag", "1b", "1/3", "2/3", 0.4886], ["I", "1a", 0, 0, 0.6278], ["I", "1b", "1/3", "2/3", 0.1089]], "relaxed_in": "r²SCAN+rVV10", "starting_structure": "a calculated one, made by putting other elements into a structure from the Materials Project or the Crystallography Open Database and relaxing it with the learned potential PET-OMat"}, "values": {"refractive_index_at_long_wavelengths": 1.97, "electronic_permittivity": 3.88, "refractive_index_at_589_nm": 2.04, "refractive_index_at_589_nm_by_polarisation": {"across c": 2.03, "along c": 2.04}, "birefringence_at_long_wavelengths": 0.008, "birefringence_at_589_nm": 0.005, "abbe_number": 19, "onset_of_direct_absorption_at_1_per_μm_eV": 3.38, "onset_above_band_gap_eV": 0.03, "onset_of_direct_absorption_at_10_per_μm_eV": 4.42, "direct_absorption_at_589_nm_per_μm": 0, "efficiency_of_an_ideal_solar_cell_0.5_μm_thick_by_direct_absorption_percent": 1.7}, "ground_state": {"method": "r²SCAN+rVV10", "program": "dft", "energy_above_hull_meV_per_atom": 15, "magnetic_order": "none"}, "notes_on_the_results": {"notes": ["Every transition is moved up by 0.70 eV, which makes the least direct gap 3.35 eV, as in HSE06. That is also its band gap.", "The transition across r²SCAN+rVV10's least direct gap, at Γ, is allowed: its Kane energy 2|p|²/m is 4.33 eV, as a mean over polarisations (6.5 across c and 0.00 along c). That is summed over the 2 transitions within about 0.03 eV of the lowest.", "Some polarisation reaches 1 per μm at 3.36 eV, and at 3.65 eV all of them do, a spread of 0.29 eV. By axis, it is first reached at 3.36 eV across c and 3.65 eV along c.", "Up to 10 eV, the mean ε₂, smoothed by 0.1 eV, has peaks of 3.9 at 5.5 eV and 8.6 at 8.1 eV.", "Spin–orbit coupling, which is left out, narrows the least direct gap by 0.28 eV, and may move the onsets by as much."]}, "run_times": {"this_property": ["HSE06 single point with band energies (4 atoms, 75 k-points, bands at 1 k-point): 9 s on 16 vCPUs (AMD EPYC).", "r²SCAN+rVV10 single point with independent-particle optics (4 atoms, 144 k-points, 52 bands, k·p interpolation between the k-points): 14 s on 4 vCPUs (AMD EPYC).", "r²SCAN+rVV10 single point with independent-particle optics (4 atoms, 144 k-points, 1 k-point for the optics, 11 empty bands): 9 s on 4 vCPUs (AMD EPYC).", "Together these used 3.9 vCPU-minutes."]}}